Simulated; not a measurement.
{"formula": "AgPdRhO4", "space_group": "Imma", "property": "surface energy and band edges", "of": {"face": "(0 0 1)", "terminations": ["half a plane of Ag, with 2 O at 0.89 Å beneath it as cut", "half a plane of Ag, with 2 O at 0.96 Å beneath it as cut"]}, "method": {"name": "r²SCAN on a slab, with HSE06 for the band edges that are marked so", "program": "dft", "known_error": "In our tests on ten faces, ionisation energies were on average 0.4 eV off in HSE06 and 0.8 in r²SCAN, and up to 1.1 and 1.7 too low (MgO), and seven faces' affinities 0.3 and 0.4 eV off on average, and up to 0.9 and 1.2; the surface energy is untested."}, "notes": ["The band edges given are the crystal's own.", "The surface stress is rough: in our test on one face of a metal, it went from 0.8 to 1.9 N/m with the mesh and the thickness.", "The cut leaves half of one plane on each side, and a face that ends in a whole plane can have very different values.", "The cut breaks 5.1 Ag–O (2.22 to 2.23 Å), 5.1 Pd–O (2.03 Å) and 5.1 Rh–O (2.04 Å) bonds per nm², for the two new faces together.", "The slab's two sides differ, so its energy and stress are their means, and any pair of numbers is in the order of the terminations.", "The slab is bare and stoichiometric. A learned potential (PET-OMat) chose its cut and starting positions, from which r²SCAN relaxed it, with its middle held. A reconstruction may have been missed.", "The remaining notes are on the crystal's structure and ground state.", "r²SCAN puts Cu's and Ag's filled d levels too high, so such a compound's gap is typically 0.8 to 1.5 eV too narrow, and can close."], "caution": "Some of these results are doubtful; see the notes after them.", "structure": {"cell": {"a": 6.246, "b": 6.291, "c": 8.769}, "sites": [["Ag", "4e", 0, 0.25, 0.6283], ["Pd", "4a", 0, 0, 0], ["Rh", "4c", 0.25, 0.25, 0.25], ["O", "8h", 0, 0.0427, 0.2299], ["O", "8i", 0.2096, 0.25, 0.0187]], "relaxed_in": "r²SCAN", "starting_structure": "a calculated one from the Alexandria database", "slab": {"atoms": 140, "thickness_A": 21.9, "surface_cell": {"a": 6.25, "b": 12.58, "gamma": 90.0}}}, "values": {"mean_surface_energy_J_per_m2": 1.27, "ionisation_energy_eV": [4.76, 5.67], "electron_affinity_eV": [4.49, 5.4], "ionisation_energy_hse06_eV": [5.64, 6.22], "electron_affinity_hse06_eV": [4.43, 5.01], "work_function_eV": [4.59, 5.49], "mean_tensile_surface_stress_averaged_over_directions_N_per_m": -0.1, "outer_atoms_move_out_from_slab_middle_A": [{"Ag": -0.54}, {"Ag": -0.56}]}, "ground_state": {"method": "r²SCAN", "program": "dft", "energy_above_hull_meV_per_atom": 43, "magnetic_order": "none"}, "notes_on_the_results": {"notes": ["The slab has no gap, because its faces have states of their own or charge passes between them. Moments or a larger reconstruction could open a gap and lower the energy.", "The band edges in HSE06 rest on its gap for the crystal, of 1.21 eV. In our tests on eight semiconductors of Ru or Ir, HSE06's gaps were 0.3 eV wider than measured on average, and r²SCAN's were the nearer in six.", "HSE06 was run on a mesh that is coarse for a slab with no gap, so its band edges are less sure.", "The surface stress isn't converged with thickness: a thinner slab gives 0.2 N/m.", "Another cut of this face gives 1.23 J/m², as the mean of its two sides."]}, "run_times": {"this_property": ["The learned potential PET-OMat, first guess at the structure, which DFT may not use (14 atoms): 9 s on 4 vCPUs (AMD EPYC).", "The learned potential PET-OMat, screening and relaxations of candidate slabs, 3 runs (at most 128 atoms): from 2.0 min (1 face) to 11 min (12 faces) on 16 vCPUs, summing to 16 min.", "r²SCAN single point, 29 runs: from 17 s (28 atoms, 120 k-points) to 7.3 min (140 atoms, 49 k-points, cell with vacuum) on 16 vCPUs, summing to 57 min.", "r²SCAN single point, 4 runs: from 12 s (14 atoms, 175 k-points) to 87 s (42 atoms, 16 k-points, cell with vacuum) on 4 vCPUs (Intel Xeon), summing to 2.3 min.", "r²SCAN relaxation in a fixed cell, 15 runs (cell with vacuum): from 33 s (42 atoms, 16 k-points, 7 steps) to 7.4 min (140 atoms, 25 k-points, 5 steps) on 16 vCPUs, summing to 39 min.", "HSE06 single point with band energies (14 atoms, 108 k-points, bands at 4 k-points): 22 s on 16 vCPUs (AMD EPYC).", "r²SCAN single point with band energies, 2 runs (14 atoms, bands at 1 k-point): 10 s (108 k-points) and 10 s (5×5×5 k-mesh) on 4 vCPUs (Intel Xeon).", "r²SCAN single point with band energies (140 atoms, 49 k-points, bands at 16 k-points, cell with vacuum): 7.6 min on 16 vCPUs (AMD EPYC).", "HSE06 single point, 5 runs (cell with vacuum): from 3.0 min (42 atoms, 16 k-points) to 11 min (84 atoms, 9 k-points) on 16 vCPUs, summing to 32 min.", "Together these used 41 vCPU-hours.", "These runs were for 6 cuts of its faces together."]}}